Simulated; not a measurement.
{"formula": "V5SiC2", "space_group": "I4/mcm", "property": "dilute substitutional solute", "of": {"solute": "Pt"}, "method": {"name": "r²SCAN supercell, relaxed in a fixed cell and corrected for its strain", "program": "dft", "known_error": "In pure non-magnetic metals, plain r²SCAN missed 22 measured heats of solution by 0.13 eV on average and up to 0.5, 32 changes of volume by 0.6 Å³ and up to 3.8, with transition metals' the worst, and 18 bindings with a vacancy by 0.07 eV and up to 0.2, and all three heats at saturation were 0.3 to 0.7 eV too high; no compound was checked."}, "notes": ["One atom of Pt took the place of one of Si or V or C in a supercell of 80 atoms that repeats every 10.4 Å, and the atoms were relaxed in the fixed cell. Each of four unlike sites was calculated.", "An element's sites are numbered in the order in which the structure lists them."], "structure": {"cell": {"a": 5.7, "c": 10.436}, "sites": [["V", "4c", 0, 0, 0], ["V", "16l", 0.1565, 0.6565, 0.1333], ["Si", "4a", 0, 0, 0.25], ["C", "8h", 0.3537, 0.8537, 0]], "relaxed_in": "r²SCAN", "starting_structure": "a calculated one from the Open Quantum Materials Database"}, "values": {"replaces": "Si", "heat_of_solution_from_its_element_eV": 0.14, "chemical_potential_of_the_replaced_atom_for_that_heat_from_its_element_eV": -1.33, "heat_of_solution_at_saturation_eV": 1.26, "change_of_volume_Å3_per_solute_atom": 5.6}, "ground_state": {"method": "r²SCAN", "program": "dft", "energy_above_hull_meV_per_atom": 16, "magnetic_order": "none"}, "notes_on_the_results": {"notes": ["Its heat of solution on Si is 0.14 eV, counted from fcc Pt (space group Fm-3m). That is for the growth of the host that favours the solute most, with a chemical potential, counted from the element at 0 K, of −1.33 eV for Si, in equilibrium with solid V₃SiC (structure by analogy), solid V₂C (structure by analogy) and solid V₁₀Si₆C (structure by analogy). The heat would be 1.71 eV on V2, 2.76 eV on C and 3.33 eV on V1, in the growth that favours each. So those differences needn't be site preferences. The Pt prefers the site of Si to that of V2 by 1.65 eV where the host is grown poorest in Si or C, and the site of Si to that of V2 by 1.47 eV where it is poorest in V. At saturation the heat on Si is 1.26 eV, with chemical potentials, counted from the elements at 0 K, of −1.06 eV for Pt and −1.28 eV for Si, in equilibrium with solid V₃SiC (structure by analogy), solid V₂C (structure by analogy) and solid VPt from the Materials Project. That heat depends on how stable solid V₃SiC and solid V₂C really are, for which only a predicted structure was used. The higher the heat at saturation, the less dissolves.", "With the Pt on Si, relaxing moves the nearest atoms: 10 V by 0.06 Å outwards on average. The Pt stays on the site, and as nearest neighbours has 10 V at 2.53 to 2.64 Å. By the cell's stress and the host's bulk modulus, each atom of Pt would swell the crystal by 5.6 Å³, or 53% of a mean atom's volume. For the fixed cell's strain, 0.02 eV has been taken off its energy there. The Pt has next to no moment.", "On V2 the Pt would change the volume by +4.1 Å³, and has 2 Si at 2.36 Å, 3 C at 2.42 to 2.62 Å and 6 V at 2.58 to 2.80 Å. On C it would change the volume by +16.8 Å³, and has 1 C at 2.21 Å and 8 V at 2.39 to 2.43 Å. On V1 it would change the volume by +4.8 Å³, and has 4 C at 2.27 Å, 8 V at 2.61 Å and 2 Si at 2.61 Å.", "No site between the atoms was calculated. Each cell was relaxed again after the Pt had been pushed 0.3 Å off its place, so that no symmetry could hold it. That gained no more than 0.02 eV. A lower form may still have been missed. Zero-point motion and the entropy of vibrations are left out."]}, "run_times": {"this_property": ["Choice of a supercell: 2 s on 16 vCPUs (AMD EPYC).", "r²SCAN single point, 6 runs: from 1.9 min to 5.4 min (both of those: 80 atoms, 3×3×3 k-mesh, spin-polarised) on 4 vCPUs, summing to 20 min.", "r²SCAN single point, 3 runs (80 atoms): from 81 s (3×3×3 k-mesh, spin-polarised) to 2.1 min (192 k-points) on 16 vCPUs, summing to 5.2 min.", "r²SCAN single point, 2 runs (80 atoms, 192 k-points): 9 to 11 s each on one H100 GPU.", "r²SCAN relaxation in a fixed cell, 4 runs (80 atoms, 3×3×3 k-mesh): from 42 s (4 steps) to 2.6 min (6 steps) on 4 vCPUs, summing to 6.5 min.", "r²SCAN relaxation in a fixed cell (80 atoms, 3×3×3 k-mesh, 6 steps): 7 s on one H100 GPU.", "r²SCAN relaxation in a fixed cell, 7 runs (80 atoms, 3×3×3 k-mesh): from 71 s to 3.1 min (both of those: 6 steps) on 16 vCPUs, summing to 13 min.", "Together these used 6.7 vCPU-hours and 28 s of an H100.", "Its runs, timed or not, include those on the perfect crystal, but not any shared ones behind its elements' energies and its competing phases."]}}